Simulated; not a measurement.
{"material": "amorphous Al₈₀Sc₁₂La₈ oxide", "nominal_atomic_percent": {"Al": 32.0, "La": 3.2, "O": 60.0, "Sc": 4.8}, "how_its_cells_were_made": "The learned potential PET-MAD-S 1.6 cooled 6 melts of about 100 atoms (starting temperature 3000 to 3300 K) at 67 to 73 K/ps, with its pressure corrected to DFT's, to 45% of their starting temperature, and then to 300 K in a few ps. VASP, in r²SCAN+rVV10 without spin, then relaxed each glass's atoms and volume at 0 K. Springs kept the hot anions from pairing. So fast a quench leaves more disorder than a real glass has, and the composition may really crystallise or unmix.", "cell": "Number 5 of 6. One cell's values scatter about the glass's.", "atoms_in_the_cell": {"Al": 32, "La": 3, "O": 60, "Sc": 5}, "structure": {"method": "A learned potential's quench, last relaxed in r²SCAN+rVV10 by our DFT code.", "cubic_cell_side_angstrom": 10.644, "positions_angstrom": {"Al": [[4.44, 10.3, 10.04], [0.98, 2.63, 0.98], [5.08, 0.82, 6.12], [0.98, 8.15, 9.33], [4.33, 9.66, 2.2], [5.16, 3.69, 7.04], [3.05, 4.59, 2.53], [0.9, 2.35, 8.45], [7.54, 5.42, 2.93], [1.32, 7.4, 6.39], [2.54, 7.85, 3.47], [5.96, 3.38, 1.62], [8.56, 2.6, 0.22], [8.63, 8.98, 2.72], [5.8, 7.51, 3.79], [10.45, 4.72, 2.19], [10.55, 9.29, 4.66], [6.5, 0.46, 1.43], [8.86, 3.65, 7.76], [4.24, 1.91, 3.43], [1.96, 6.56, 0.71], [6.81, 2.93, 4.61], [7.05, 5.83, 6.09], [9.72, 6.37, 4.72], [9.37, 6.6, 0.39], [5.14, 6.08, 0.96], [9.88, 10.41, 9.51], [6.85, 5.01, 9.45], [9.08, 1.26, 5.61], [3.84, 5.75, 5.42], [7.5, 9.16, 5.64], [2.4, 0.2, 4.61]], "La": [[1.34, 3.4, 5.49], [7.03, 0.68, 8.54], [4.23, 7.72, 8.36]], "O": [[3.35, 9.98, 8.69], [6.52, 4.07, 5.91], [3.61, 10.57, 5.87], [8.59, 9.28, 8.95], [5.33, 1.98, 4.79], [9.48, 7.94, 4.03], [3.77, 4.15, 6.05], [8.02, 5.82, 4.56], [8.21, 5.27, 7.42], [2.66, 9.83, 3.23], [6.71, 3.91, 3.14], [1.21, 8.58, 7.66], [8.65, 8.05, 1.2], [8.78, 5.41, 1.74], [1.39, 2.82, 10.01], [5.61, 0.91, 10.48], [8.43, 2.09, 7.02], [10.56, 5.07, 3.92], [7.05, 8.71, 3.96], [5.99, 4.61, 0.4], [0.83, 1.1, 1.72], [1.77, 7.79, 1.92], [3.36, 9.92, 0.74], [2.38, 7.24, 9.82], [7.89, 6.43, 9.84], [0.48, 9.48, 10.37], [3.44, 5.67, 1.2], [5.59, 4.99, 8.21], [4.3, 8.13, 3.21], [5.04, 0.65, 2.56], [8.92, 1.07, 10.17], [8.08, 10.61, 2.15], [8.04, 1.78, 4.28], [2.08, 2.01, 7.19], [9.86, 3.07, 1.38], [10.27, 7.07, 9.48], [5.37, 7.1, 10.29], [1.03, 10.35, 5.53], [6.41, 10.34, 6.35], [10.35, 6.66, 6.38], [8.06, 3.59, 9.45], [10.33, 9.92, 3.0], [2.9, 6.7, 6.55], [10.59, 3.59, 7.63], [5.29, 1.98, 7.45], [0.36, 5.82, 0.9], [0.25, 0.67, 8.38], [1.51, 3.85, 2.18], [5.45, 6.51, 5.26], [7.47, 7.62, 6.59], [5.93, 9.34, 1.29], [3.0, 5.77, 3.85], [4.31, 3.33, 2.35], [9.05, 10.07, 5.57], [5.77, 9.35, 9.17], [7.18, 2.21, 1.25], [10.46, 1.87, 4.66], [2.65, 1.85, 4.08], [6.15, 6.42, 2.42], [1.33, 7.97, 4.73]], "Sc": [[1.98, 10.62, 7.38], [1.39, 9.87, 1.51], [7.0, 8.36, 10.48], [8.93, 7.16, 8.01], [9.64, 1.22, 2.83]]}}, "density": {"method": "The volume that VASP's r²SCAN+rVV10 gave after the learned potential's quench.", "known_error": "It was 4% from the measured density (root mean square) in 45 oxide glasses and dense films.", "g_per_cm3": 3.39}, "thermal_conductivity": {"method": "Calculated by the harmonic theory of Allen and Feldman, in r²SCAN+rVV10 without spin, by our plane-wave PAW DFT code. That relaxed the cell's atoms again at its volume, to 0.003 eV/Å, and found its force constants by perturbation theory, at 500 eV and Γ. They were interpolated to 4×4×4 wavevectors, with the long-ranged forces of the Born charges. A mode's diffusivity sums its couplings to the others by the heat flux, and we gave that sum's delta function a Gaussian's standard deviation of 1.4 meV, which is four spacings of the lower half of the modes. The modes have Bose–Einstein statistics, and the structure is frozen at every temperature. Anharmonicity, the long free paths of sound waves, any electrons' heat and a film's interfaces are left out.", "known_error": "It usually reads low, and it failed its check on films. For about 55 bulk oxide glasses at room temperature, it gave a median 0.8 of the measured value, and 0.65 to 1.1 for eight in ten. About a quarter of those were measured as diffusivities, which we multiplied by our own heat capacities. For 19 oxide and nitride films the median was 0.8 too, but that range was 0.5 to 1.6, and it predicted the changes between one laboratory's films no better than assuming none. In–Zn and In–Ga–Zn oxides read 0.45 to 0.75, and no oxide of Hf or Zr could be checked. Other temperatures are nearly unchecked, and the cold values can be much lower still, as Si₃N₄'s was at 100 K.", "at_300_k_w_per_m_k": 1.19, "along_x_y_and_z_at_300_k_w_per_m_k": [1.25, 1.17, 1.15], "by_temperature_w_per_m_k": {"100 K": 0.48, "150 K": 0.745, "200 K": 0.941, "250 K": 1.08, "300 K": 1.19, "400 K": 1.32, "500 K": 1.4, "600 K": 1.45}}, "dielectric_response": {"method": "Perturbation theory in r²SCAN+rVV10 by our DFT code, on a shifted 2×2×2 mesh, with the ions' part from the harmonic modes at Γ. One soft mode can dominate that part in a cell.", "known_error": "These weren't themselves checked against measurements. In 356 oxide cells both constants were a median 2% above those of a method in VASP, whose static constant erred by about 25% against measured oxides. That one was 1.6 to 1.8 times too high for five of nine films with much La or Zr, and only 0.4 to 0.6 of the four highest measured constants, those of Nb₂O₅, SrTa₂O₆, LaLuO₃ and a bismuth borate.", "electronic_dielectric_constant": 3.0, "static_dielectric_constant": 9.31, "mean_born_charges_e": {"Al": 2.71, "La": 3.93, "O": -1.93, "Sc": 3.48}}, "run_times": ["r²SCAN+rVV10 relaxation, perturbation theory with a field and Allen–Feldman sums in our DFT code (100 atoms): 394 s on 16 vCPUs (AMD EPYC)."]}